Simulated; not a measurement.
{"formula": "Ta4C2SbAs", "space_group": "P-6m2", "property": "electric field gradients and quadrupole couplings", "method": {"name": "r²SCAN", "program": "dft", "known_error": "In our tests on 74 crystals, 83 quadrupole couplings of various elements lay typically 10% from the measured ones, and within 25% four times in five, though small ones can be far off."}, "notes": ["The gradients are for atoms at rest. Vzz is the tensor's principal value of largest size. A coupling is the size of eQVzz/h, for the isotope's tabulated quadrupole moment Q (Stone, IAEA, INDC(NDS)-0833, 2021). A site's number counts its element's sites in the structure's order.", "Spin–orbit coupling is left out, which can move the gradients at and beside Ta and Sb. In our tests it moved some heavy elements' by next to nothing, and Bi's in Bi₂Se₃ by over half."], "caution": "Some of these results are doubtful; see the notes after them.", "values": {"sites": {"Ta1": {"Vzz_1e21_V_per_m2": -0.49, "asymmetry": 0.0, "isotope": "181Ta", "quadrupole_coupling_size_MHz": 37.4, "highest_NQR_line_MHz": 8.02}, "Ta2": {"Vzz_1e21_V_per_m2": 5.53, "asymmetry": 0.0, "isotope": "181Ta", "quadrupole_coupling_size_MHz": 424, "highest_NQR_line_MHz": 90.8}, "C": {"Vzz_1e21_V_per_m2": 0.13, "asymmetry": 0.0}, "Sb": {"Vzz_1e21_V_per_m2": -11.0, "asymmetry": 0.0, "isotope": "121Sb", "quadrupole_coupling_size_MHz": 145, "highest_NQR_line_MHz": 43.4}, "As": {"Vzz_1e21_V_per_m2": -1.33, "asymmetry": 0.0, "Vzz_axis": "along c", "isotope": "75As", "quadrupole_coupling_size_MHz": 10.0, "highest_NQR_line_MHz": 5.02}}}, "structure": {"cell": {"a": 3.348, "c": 12.339}, "sites": [["Ta", "2g", 0, 0, 0.352], ["Ta", "2h", "1/3", "2/3", 0.1745], ["C", "2i", "2/3", "1/3", 0.2605], ["Sb", "1a", 0, 0, 0], ["As", "1d", "1/3", "2/3", 0.5]], "relaxed_in": "r²SCAN", "starting_structure": "a calculated one from the Open Quantum Materials Database"}, "ground_state": {"method": "r²SCAN", "program": "dft", "energy_above_hull_meV_per_atom": 93, "magnetic_order": "none"}, "notes_on_the_results": {"notes": ["By Löwdin's projections, As's p orbital along the axis of Vzz holds 1.30 electrons, and the two across it 1.24 each on average. These counts move charge from anions to cations, so they compare only between sites with like neighbours, and to about 0.03 electron. In our tests an imbalance of under 0.2 electron followed the gradient poorly.", "At Ta1, Ta2, C and Sb, a coarser mesh of k-points may change the gradient by up to a quarter, or by 0.04 × 10²¹ V/m² where it is small."]}, "run_times": {"this_property": ["r²SCAN single point with electric field gradients (8 atoms, 4,032 k-points): 16 s on 16 vCPUs (AMD EPYC).", "r²SCAN single point with electric field gradients (8 atoms, 2,166 k-points): 31 s on 4 vCPUs (AMD EPYC).", "r²SCAN single point (8 atoms, 900 k-points): 23 s on 4 vCPUs (Intel Xeon).", "Together these used 7.9 vCPU-minutes."]}}